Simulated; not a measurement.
{"formula": "Ba2Cu2TeSF2", "space_group": "P4mm", "property": "effective masses", "method": {"name": "r²SCAN without spin–orbit coupling or phonons, as the bare bands' conductivity masses, averaged over each edge's carriers at 300 K", "program": "The DFT code and BoltzTraP2 26.3.1", "known_error": "In our tests against HSE06 with spin–orbit coupling, r²SCAN's mean masses were 8% off for the electrons of 12 semiconductors and 13% off for the holes of nine, which were mostly too light."}, "notes": ["A carrier's mass is the harmonic mean over directions.", "The distance to the next band is the least at one k-point, among the states within 0.1 eV of the edge.", "Spin–orbit coupling on its heavy atoms can change the masses markedly.", "Spin–orbit coupling splits a degenerate valence top, and can make the holes' density-of-states mass lighter.", "Values are capped at 50 mₑ. A heavier mass is only rough, and the interpolation's noise can make it far too light.", "The remaining notes are on the crystal's structure and ground state.", "r²SCAN puts Cu's and Ag's filled d levels too high, so such a compound's gap is typically 0.6 to 1.1 eV too narrow, and can close."], "values": {"electron_mass_mₑ": 0.43, "electron_masses_by_direction_mₑ": {"in the ab plane": 0.32, "along c": 1.5}, "electron_density_of_states_mass_mₑ": 0.52, "effective_density_of_conduction_states_at_300_K_per_cm3": 9.5e+18, "conduction_bottom_at": "Γ", "distance_to_the_next_conduction_band_eV": 0.32, "hole_mass_mₑ": 0.9, "hole_masses_by_direction_mₑ": {"in the ab plane": 0.6, "along c": "over 50"}, "hole_density_of_states_mass_mₑ": 3.5, "effective_density_of_valence_states_at_300_K_per_cm3": 1.7e+20, "valence_top_at": "Γ", "distance_to_the_next_valence_band_eV": 0.0}, "structure": {"cell": {"a": 4.242, "c": 9.36}, "sites": [["Ba", "1a", 0, 0, 0], ["Ba", "1b", 0.5, 0.5, 0.3331], ["Cu", "2c", 0.5, 0, 0.7016], ["Te", "1a", 0, 0, 0.5314], ["S", "1b", 0.5, 0.5, 0.8347], ["F", "2c", 0.5, 0, 0.1684]], "relaxed_in": "r²SCAN", "starting_structure": "a calculated one from the Open Quantum Materials Database"}, "ground_state": {"method": "r²SCAN", "program": "dft", "energy_above_hull_meV_per_atom": 20, "magnetic_order": "none"}, "notes_on_the_results": {"notes": ["Holes, whose edge lies at Γ: 0.60 mₑ in the ab plane and 190 along c, with a harmonic mean of 0.90. Their density-of-states mass, with all bands and valleys, is 3.53 mₑ. Two bands meet at the edge, to within 5 meV."]}, "run_times": {"this_property": ["r²SCAN single point with band energies, 3 runs (8 atoms, 64 k-points): from 10 s (bands at 1 k-point) to 30 s (bands at 117 k-points) on 4 vCPUs (AMD EPYC), summing to 57 s.", "r²SCAN single point with band energies, 4 runs (8 atoms, 64 k-points): from 9 s to 13 s (both of those: bands at 320 k-points) on 16 vCPUs (AMD EPYC), summing to 43 s.", "BoltzTraP2, band interpolation and Boltzmann transport (8 atoms, 4 bands, 604 irreducible k-points): 15 s on 4 vCPUs (Intel Xeon).", "Together these used 16 vCPU-minutes."]}}